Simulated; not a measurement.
{"formula": "Hf2SnB", "space_group": "R-3m", "property": "electric field gradients and quadrupole couplings", "method": {"name": "r²SCAN", "program": "dft", "known_error": "In our tests on 74 crystals, 83 quadrupole couplings of various elements lay typically 10% from the measured ones, and within 25% four times in five, though small ones can be far off."}, "notes": ["The gradients are for atoms at rest. Vzz is the tensor's principal value of largest size. A coupling is the size of eQVzz/h, for the isotope's tabulated quadrupole moment Q (Stone, IAEA, INDC(NDS)-0833, 2021).", "Spin–orbit coupling is left out, which can move the gradients at and beside Hf and Sn. In our tests it moved some heavy elements' by next to nothing, and Bi's in Bi₂Se₃ by over half."], "caution": "Some of these results are doubtful; see the notes after them.", "values": {"sites": {"Hf": {"Vzz_1e21_V_per_m2": 8.36, "asymmetry": 0.0, "isotope": "177Hf", "quadrupole_coupling_size_MHz": 681, "highest_NQR_line_MHz": 146}, "Sn": {"Vzz_1e21_V_per_m2": -33.3, "asymmetry": 0.0}, "B": {"Vzz_1e21_V_per_m2": 0.08, "asymmetry": 0.0, "Vzz_axis": "along c", "isotope": "11B", "quadrupole_coupling_size_MHz": 0.078, "highest_NQR_line_MHz": 0.039}}}, "structure": {"cell": {"a": 3.437, "c": 21.928}, "sites": [["Hf", "6c", 0, 0, 0.2237], ["Sn", "3a", 0, 0, 0], ["B", "3b", 0, 0, 0.5]], "relaxed_in": "r²SCAN", "starting_structure": "a calculated one from the Alexandria database"}, "ground_state": {"method": "r²SCAN", "program": "dft", "energy_above_hull_meV_per_atom": 110, "magnetic_order": "none"}, "notes_on_the_results": {"notes": ["By Löwdin's projections, B's p orbital along the axis of Vzz holds 0.98 electrons, and the two across it 0.93 each on average. These counts move charge from anions to cations, so they compare only between sites with like neighbours, and to about 0.03 electron. In our tests an imbalance of under 0.2 electron followed the gradient poorly.", "At Hf and Sn, a coarser mesh of k-points may change the gradient by up to a quarter, or by 0.04 × 10²¹ V/m² where it is small."]}, "run_times": {"this_property": ["r²SCAN single point with electric field gradients (4 atoms, 15,606 k-points): 23 s on 16 vCPUs (Intel Xeon).", "r²SCAN single point with electric field gradients (4 atoms, 5,776 k-points): 68 s on 4 vCPUs (Intel Xeon).", "r²SCAN single point (4 atoms, 3,200 k-points): 35 s on 4 vCPUs (Intel Xeon).", "Together these used 13 vCPU-minutes."]}}